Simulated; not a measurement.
{"formula": "Sr3GaN3", "space_group": "P6_3/m", "property": "point defect", "of": {"defect": "Ga on N's site"}, "method": {"name": "r²SCAN supercell at one k-point, searched from several starting structures in PBEsol, corrected for its size, and set against HSE06's band edges", "program": "VASP 6.6.1, with our DFT code for the band edges and the permittivity, and pydefect 0.10.1 for the correction"}, "notes": ["Charges from +4 to −2 were calculated, in a supercell of 84 atoms whose images lie 10.8 Å apart. There, at one mean-value k-point, away from Γ, VASP relaxed 24 defect structures with PBEsol, and then, with r²SCAN, the best at each charge that the defect held. A relaxation stops, often at its first step in the second functional, once it is predicted to gain under 4 meV more in the first or 8 meV in the second, and that gain is counted. One that runs out of steps may have up to 50 meV left. The size correction (after Kumagai and Oba) uses a static permittivity of 13.7 to 14.3 by axis."], "caution": "Some of these results are doubtful; see the notes after them.", "structure": {"cell": {"a": 7.57, "c": 5.408}, "sites": [["Sr", "6h", 0.358, 0.0719, 0.25], ["Ga", "2c", "1/3", "2/3", 0.25], ["N", "6h", 0.0956, 0.693, 0.25]], "relaxed_in": "r²SCAN", "starting_structure": "a measured one from the Crystallography Open Database"}, "values": {"stable_charges": null, "transition_levels": null, "formation_energy_with_fermi_level_at_valence_band_top_eV": null, "formation_energy_with_fermi_level_in_mid_gap_eV": null}, "ground_state": {"method": "r²SCAN", "program": "our DFT code", "energy_above_hull_meV_per_atom": 0, "magnetic_order": "none"}, "notes_on_the_results": {"notes": ["The band edges are HSE06's, by our DFT code, 1.4 eV apart. Aligned by the mean electrostatic potential, HSE06's valence-band top lies 0.47 eV below r²SCAN's, and its conduction-band bottom 0.06 eV above r²SCAN's, whose gap is 0.89 eV with the supercell's settings. Unless it is said below, a deep level stays put while those edges move, so its depth changes by that edge's shift.", "The defect's levels aren't settled, since at a charge of +4 the whole cell rearranged. Started from the same rearrangement, the perfect supercell gains nothing that matters in PBEsol, so the rearrangement is the defect's own, and reaches too far for this cell.", "The study goes on without counting those runs of the defect, so none of the numbers below is settled. As the Fermi level rises through the gap, the defect's charge goes from +4 to +3, then +2, then 0. (+4/+3) lies 0.28 eV above the valence-band top and 1.15 eV below the conduction-band bottom. (+3/+2) lies 0.62 eV above the valence-band top and 0.80 eV below the conduction-band bottom. (+2/0) isn't settled: at a charge of +1, the search for a trapped electron found only one that has at most a quarter of its orbital on any one atom, and whose depth this method can't give. Whatever that state's energy, the charges +2 and 0 cross 1.35 eV above the valence-band top and 0.08 eV below the conduction-band bottom. The charge of 0 may not be stable at all, since the state at a charge of +1 may lie lower.", "At a charge of 0, with two unpaired electrons and 41% of the atoms' spin on one Ga, it has 1 Ga at 2.38 Å and 5 Sr at 2.83 to 2.96 Å, where N had 1 Ga at 1.91 Å and 5 Sr at 2.55 to 2.72 Å. At a charge of +2, it has 1 N at 1.99 Å and 1 Sr at 2.84 Å, where N had 1 Ga at 1.91 Å and 5 Sr at 2.55 to 2.72 Å (of which 4 Sr are now 3.07 to 4.33 Å away and 1 Ga is now 2.55 Å away), and lies 1.9 Å off the site, and one Sr atom has moved 1.6 Å away from the defect's site. At a charge of +3, with one unpaired electron and 57% of the atoms' spin on two Ga and one N, it has 2 N at 1.94 to 2.17 Å, where N had 1 Ga at 1.91 Å and 5 Sr at 2.55 to 2.72 Å (of which 5 Sr are now 2.89 to 4.21 Å away and 1 Ga is now 2.45 Å away), and lies 1.8 Å off the site, and one Sr atom has moved 1.6 Å away from the defect's site. At a charge of +4, it has 3 N at 2.05 to 2.29 Å, 1 Ga at 2.40 Å and 1 Sr at 2.76 Å, where N had 1 Ga at 1.91 Å and 5 Sr at 2.55 to 2.72 Å (of which 4 Sr are now 3.30 to 3.93 Å away), and lies 1.5 Å off the site, and one Sr atom has moved 1.7 Å away from the defect's site.", "Formation energy, not settled: 1.69 eV with the Fermi level in mid-gap (−0.64 eV at the valence-band top and 2.96 eV at the conduction-band bottom), under the conditions of growth that favour the defect most, with chemical potentials, counted from the elements at 0 K, of −0.70 eV for Ga and −1.24 eV for N, in equilibrium with solid SrGa₂ from the Materials Project and solid Sr₂N from the Materials Project. Under the conditions that favour it least, it costs 0.52 eV more. Where the energy is below zero, the defect would form until it had moved the Fermi level.", "At a charge of +3 the defect can capture an electron from the conduction-band bottom, which frees 0.80 eV. Its luminescence isn't settled, since its levels aren't, so these numbers are only for information. The atoms then move, by 3.7 amu^½ Å in mass-weighted distance, and give 0.54 eV to phonons, so the emission peaks at 0.26 eV. Of that relaxation, 0.17 eV is the correction for the cell's size, mostly for the ions' polarisation beyond it. The motion and its forces are only those within the cell. By the forces that set off that motion, the phonons' mean energy is 39 meV, and so the Huang–Rhys factor is 14. That makes the band 0.34 eV wide at half its height in the cold, and 0.43 eV at 300 K. The two states' parabolas cross 0.03 eV up, which is the classical barrier to capture without light. Any error in HSE06's gap passes into these energies.", "At a charge of +4 at least one starting structure didn't settle, or rearranged the whole cell, and is left out. That near the valence-band top, and at so high a charge, (+4/+3) may not lie in the gap at all, given the error of the correction for the cell's size.", "These further numbers aren't settled. Another state at a charge of +4 isn't counted, since the whole cell rearranged. A state at a charge of +1 isn't counted, since a carrier might trap itself more deeply. If they are counted, then by r²SCAN's own states, at +4, +3, +2, +1, 0, −1 and −2, (+4/+2) lies 0.64 eV below the conduction-band bottom, and (+2/+1) lies 0.18 eV inside the conduction band. The formation energy in mid-gap is then 1.54 eV, under the conditions of growth that favour the defect most. At a charge of +1 the search for a trapped electron found one that is bound by 0.10 eV, but only 19% of it lies on its leading atom. The distortion that traps the electron costs 0.42 eV, so that its light would peak at 0.91 eV.", "No charge more positive than +4 was calculated, though it may reach one, so a level may be missing, and the formation energy too high. Each charge's spin was chosen at a k-point that splits degenerate levels, and in PBEsol unless another came close there, so a higher one may be the true one. Only the nearest neighbours are listed, so longer bonds may be left out.", "The remaining notes are on the crystal's structure and ground state.", "At its size, the gap in r²SCAN is typically 20 to 40% too narrow, by our tests, and can be under half the real one."], "on_the_method": {"known_error": "This sort of defect wasn't checked systematically, but donors' levels deeper than 0.1 eV were 0.4 eV from measured ones on average, and anion vacancies' 0.6 eV; formation energies were 0.5 eV off for Schottky and Frenkel pairs, nearly all in halides, and a like calculation of neutral oxygen vacancies was 0.8 eV off."}}, "run_times": {"this_property": ["Our DFT code, r²SCAN single point (14 atoms, 45 k-points): 5 s on 4 vCPUs (Intel Xeon 6975P-C).", "Our DFT code, HSE06 single point with band energies (14 atoms, 80 k-points, bands at 1 k-point): 49 s on 16 vCPUs (AMD EPYC).", "Our DFT code, r²SCAN single point with band energies (14 atoms, 96 k-points, bands at 4 k-points): 10 s on 4 vCPUs (AMD EPYC).", "Our DFT code, r²SCAN DFPT Γ-point phonons, permittivity and Born charges with their ground state (14 atoms, 96 k-points, further k-points of its own for the field's response): 2.0 min on 4 vCPUs (AMD EPYC 9R45).", "pydefect, finite-size charge corrections, 32 runs: 2 to 6 s each on 4 vCPUs (AMD EPYC), summing to 86 s.", "Its runs, timed or not, include those on the perfect crystal, and any on an element, but not those behind its hull of competing phases."]}}